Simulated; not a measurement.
{"formula": "Ti7Al", "space_group": "Fm-3m", "property": "electric field gradients and quadrupole couplings", "method": {"name": "r²SCAN", "program": "dft", "known_error": "In our tests on 74 crystals, none a known magnet or with a U, 83 quadrupole couplings lay typically 10% from the measured ones, but small ones can be far off, and in four salts with nearly degenerate d orbitals Fe's Mössbauer splittings were mostly 1.6 to 3 times too large."}, "notes": ["The gradients are for atoms at rest. Vzz is the tensor's principal value of largest size. A coupling is the size of eQVzz/h, for the isotope's tabulated quadrupole moment Q (Stone, IAEA, INDC(NDS)-0833, 2021). A site's number counts its element's sites in the structure's order."], "caution": "Some of these results are doubtful; see the notes after them.", "values": {"sites": {"Ti1": {"Vzz_1e21_V_per_m2": -0.13, "asymmetry": 0.0, "Vzz_axis": "along ⟨111⟩", "isotope": "49Ti", "quadrupole_coupling_size_MHz": 0.753, "highest_NQR_line_MHz": 0.161}, "Ti2": {"Vzz_1e21_V_per_m2": 0.56, "asymmetry": 0.1, "Vzz_axis": "along ⟨110⟩ (towards a neighbouring Al)", "isotope": "49Ti", "quadrupole_coupling_size_MHz": 3.33, "highest_NQR_line_MHz": 0.713}, "Al": {"Vzz_1e21_V_per_m2": 0.02}}}, "structure": {"cell": {"a": 8.18}, "sites": [["Ti", "4a", 0, 0, 0], ["Ti", "24d", 0, 0.25, 0.25], ["Al", "4b", 0.5, 0.5, 0.5]], "relaxed_in": "r²SCAN", "starting_structure": "a calculated one from the Alexandria database"}, "ground_state": {"method": "r²SCAN", "program": "dft", "energy_above_hull_meV_per_atom": 89, "magnetic_order": "ferrimagnetic", "kind_of_order_is_decided_in_this_method": false}, "notes_on_the_results": {"notes": ["The structure's symmetry would allow no gradient at Ti1, but the magnetic order, or a distortion too slight to be shown, breaks that symmetry.", "At Al, a coarser mesh of k-points may change the gradient by up to a quarter, or by 0.04 × 10²¹ V/m² where it is small.", "At Al the asymmetry comes out as 0.00, and 27Al's coupling and highest NQR line as 0.067 and 0.02 MHz. Only Vzz is given as a value, and it shows only that the gradient is near zero, since in a metal so small a one may be mostly the k-mesh's noise.", "The gradients are those of the magnetic state, whose order, uneven filling of the orbitals or slight distortion can give a site a gradient or an asymmetry that the structure's symmetry forbids. Where it makes a site's atoms differ, the largest is given. Vzz runs from +0.47 to +0.56 at Ti2. An NQR line leaves out the hyperfine field of that order, which would split it.", "The remaining notes are on the crystal's structure and ground state.", "The magnetic order is undecided, since the lowest states are too close to rank with confidence. DFT often gives a metal weak moments that the real one lacks, so this one's may not be real."]}, "run_times": {"this_property": ["r²SCAN single point with electric field gradients, 2 runs (8 atoms, spin-polarised): 33 s (11×11×11 k-mesh) and 75 s (14×14×14 k-mesh) on 16 vCPUs (Intel Xeon)."]}}